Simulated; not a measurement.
{"formula": "MnHfSnO6", "space_group": "P4_2nm", "property": "infrared spectrum", "method": {"name": "r²SCAN+U (U = 1.7 eV on Mn), from the harmonic vibrations at Γ and the Born charges, with those charges from Berry phases, and with the electronic permittivity in HSE06", "program": "dft", "known_error": "In our tests of r²SCAN on 200 measured infrared and Raman lines of 41 crystals, half of the frequencies were within 1.6% and nine in ten within 7%, soft ones worst, but no intensity was compared with a measurement; none of those tests was on a magnet."}, "notes": ["In our tests HSE06's electronic permittivity was 5% below the measured one in MnO, and 7 to 25% below PBEsol+U's in four oxides.", "By symmetry, the optical modes are 3B1 + 9B2, seen in Raman spectra alone; 8A1 + 14E, seen in both Raman and infrared spectra; and 3A2, seen in neither.", "Only a few kinds of bond are examined in naming a mode's motion, so it may also stretch others.", "The lines are at their harmonic, transverse frequencies. Stability away from Γ wasn't calculated. Intensities are areas, averaged over directions and for a mole of the formula as it's written. A relative one has the largest as 100, and is null where symmetry forbids the line. Brackets give the direction of the field that is absorbed. Only the main shares of the kinetic energy are given.", "The values leave out spin–orbit coupling.", "The remaining notes are on the crystal's structure and ground state.", "In our tests on oxides, the gap in r²SCAN with a U missed measured ones by 0.5 eV on average, and was about as often too wide as too narrow.", "r²SCAN+U can choose the wrong magnetic order, or give one to a crystal that really has none."], "values": {"infrared_active_lines": 22, "strongest_line_cm-1": 443, "its_intensity_km_per_mol": 2800, "total_intensity_km_per_mol": 10480, "highest_polar_longitudinal_frequency_cm-1": 762, "lines": [{"frequency_cm-1": 78, "symmetry": "E (⊥ c)", "relative_intensity": 0, "raman_active": true, "kinetic_energy": "Hf 74%, Sn 20%"}, {"frequency_cm-1": 123, "symmetry": "B1", "relative_intensity": null, "raman_active": true, "kinetic_energy": "O 100%"}, {"frequency_cm-1": 137, "symmetry": "B2", "relative_intensity": null, "raman_active": true, "kinetic_energy": "Hf 65%, Sn 24%"}, {"frequency_cm-1": 143, "symmetry": "E (⊥ c)", "relative_intensity": 0, "raman_active": true, "kinetic_energy": "Sn 53%, Mn 23%"}, {"frequency_cm-1": 173, "symmetry": "E (⊥ c)", "relative_intensity": 8, "raman_active": true, "kinetic_energy": "Hf 53%, Sn 27%, O 16%"}, {"frequency_cm-1": 192, "symmetry": "A2", "relative_intensity": null, "raman_active": false, "kinetic_energy": "O 100%"}, {"frequency_cm-1": 226, "symmetry": "B2", "relative_intensity": null, "raman_active": true, "kinetic_energy": "Sn 58%, Hf 27%"}, {"frequency_cm-1": 229, "symmetry": "E (⊥ c)", "relative_intensity": 29, "raman_active": true, "kinetic_energy": "O 52%, Sn 36%"}, {"frequency_cm-1": 230, "symmetry": "A1 (∥ c)", "relative_intensity": 5, "raman_active": true, "kinetic_energy": "Hf 56%, Sn 32%"}, {"frequency_cm-1": 259, "symmetry": "A2", "relative_intensity": null, "raman_active": false, "kinetic_energy": "O 100%"}, {"frequency_cm-1": 266, "symmetry": "E (⊥ c)", "relative_intensity": 9, "raman_active": true, "kinetic_energy": "O 78%"}, {"frequency_cm-1": 287, "symmetry": "E (⊥ c)", "relative_intensity": 5, "raman_active": true, "kinetic_energy": "O 79%"}, {"frequency_cm-1": 316, "symmetry": "B2", "relative_intensity": null, "raman_active": true, "kinetic_energy": "Mn 68%, O 25%"}, {"frequency_cm-1": 334, "symmetry": "B1", "relative_intensity": null, "raman_active": true, "kinetic_energy": "O 100%"}, {"frequency_cm-1": 335, "symmetry": "A1 (∥ c)", "relative_intensity": 24, "raman_active": true, "kinetic_energy": "Sn 38%, Mn 33%, O 25%"}, {"frequency_cm-1": 340, "symmetry": "E (⊥ c)", "relative_intensity": 6, "raman_active": true, "kinetic_energy": "Mn 54%, O 39%"}, {"frequency_cm-1": 357, "symmetry": "E (⊥ c)", "relative_intensity": 44, "raman_active": true, "kinetic_energy": "Mn 69%, O 24%"}, {"frequency_cm-1": 375, "symmetry": "B1", "relative_intensity": null, "raman_active": true, "kinetic_energy": "O 100%"}, {"frequency_cm-1": 403, "symmetry": "A2", "relative_intensity": null, "raman_active": false, "kinetic_energy": "O 100%"}, {"frequency_cm-1": 443, "symmetry": "A1 (∥ c)", "relative_intensity": 100, "raman_active": true, "kinetic_energy": "Mn 50%, O 49%", "motion": "stretches Mn–O"}, {"frequency_cm-1": 447, "symmetry": "E (⊥ c)", "relative_intensity": 0, "raman_active": true, "kinetic_energy": "O 97%", "motion": "stretches Mn–O"}, {"frequency_cm-1": 460, "symmetry": "E (⊥ c)", "relative_intensity": 16, "raman_active": true, "kinetic_energy": "O 99%"}, {"frequency_cm-1": 499, "symmetry": "B2", "relative_intensity": null, "raman_active": true, "kinetic_energy": "O 96%"}, {"frequency_cm-1": 502, "symmetry": "E (⊥ c)", "relative_intensity": 0, "raman_active": true, "kinetic_energy": "O 95%"}, {"frequency_cm-1": 518, "symmetry": "E (⊥ c)", "relative_intensity": 50, "raman_active": true, "kinetic_energy": "O 97%", "motion": "stretches Mn–O"}, {"frequency_cm-1": 528, "symmetry": "A1 (∥ c)", "relative_intensity": 0, "raman_active": true, "kinetic_energy": "O 99%"}, {"frequency_cm-1": 542, "symmetry": "E (⊥ c)", "relative_intensity": 44, "raman_active": true, "kinetic_energy": "O 93%"}, {"frequency_cm-1": 565, "symmetry": "A1 (∥ c)", "relative_intensity": 0, "raman_active": true, "kinetic_energy": "O 98%", "motion": "stretches Mn–O"}, {"frequency_cm-1": 567, "symmetry": "B2", "relative_intensity": null, "raman_active": true, "kinetic_energy": "O 96%", "motion": "stretches Mn–O"}, {"frequency_cm-1": 602, "symmetry": "E (⊥ c)", "relative_intensity": 32, "raman_active": true, "kinetic_energy": "O 92%"}, {"frequency_cm-1": 643, "symmetry": "A1 (∥ c)", "relative_intensity": 0, "raman_active": true, "kinetic_energy": "O 100%"}, {"frequency_cm-1": 653, "symmetry": "B2", "relative_intensity": null, "raman_active": true, "kinetic_energy": "O 91%"}, {"frequency_cm-1": 655, "symmetry": "B2", "relative_intensity": null, "raman_active": true, "kinetic_energy": "O 89%"}, {"frequency_cm-1": 694, "symmetry": "B2", "relative_intensity": null, "raman_active": true, "kinetic_energy": "O 87%", "motion": "stretches Mn–O"}, {"frequency_cm-1": 696, "symmetry": "A1 (∥ c)", "relative_intensity": 0, "raman_active": true, "kinetic_energy": "O 100%"}, {"frequency_cm-1": 759, "symmetry": "A1 (∥ c)", "relative_intensity": 0, "raman_active": true, "kinetic_energy": "O 100%"}, {"frequency_cm-1": 787, "symmetry": "B2", "relative_intensity": null, "raman_active": true, "kinetic_energy": "O 99%"}]}, "structure": {"cell": {"a": 4.677, "c": 9.297}, "sites": [["Mn", "2a", 0, 0, 0], ["Hf", "2a", 0, 0, 0.3328], ["Sn", "2a", 0, 0, 0.6656], ["O", "4c", 0.1894, 0.1894, 0.1562], ["O", "4c", 0.1868, 0.1868, 0.8428], ["O", "4c", 0.2096, 0.2096, 0.4996]], "relaxed_in": "r²SCAN+U (U = 1.7 eV on Mn)", "starting_structure": "a calculated one from the Alexandria database"}, "ground_state": {"method": "r²SCAN+U", "program": "dft", "energy_above_hull_meV_per_atom": 72, "magnetic_order": "antiferromagnetic"}, "notes_on_the_results": {"notes": ["The Born charges, as means over directions and each element's atoms, are 4.52 for Mn, 5.78 for Hf, 4.70 for Sn and −2.50 for O. A line's dipole needn't follow from the mean Born charges, since their principal values run from 3.37 to 5.24 for Mn and from −4.36 to −1.16 for O."]}, "run_times": {"this_property": ["r²SCAN+U finite-difference Γ-point phonons with their ground state (36 atoms, 32 k-points, spin-polarised): 12 min on 16 vCPUs (Intel Xeon).", "r²SCAN+U single point with Berry-phase polarisation, 22 runs (36 atoms, 5×5×5 k-mesh, spin-polarised): 30 s to 5.6 min each on 16 vCPUs, summing to 50 min.", "HSE06 single point (36 atoms, 16 k-points, spin-polarised): 1.8 min on 16 vCPUs (Intel Xeon).", "HSE06 DFPT permittivity and Born charges with their ground state (36 atoms, 16 k-points, further k-points of its own for the field's response, spin-polarised): 26 min on 32 vCPUs (Intel Xeon).", "Together these used 31 vCPU-hours."]}}